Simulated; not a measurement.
{"formula": "Li2MgVO4", "space_group": "P2/m", "property": "relaxed structure and formation energy", "method": {"name": "r²SCAN+U (U = 1 eV on V)", "program": "dft", "known_error": "On oxides and halides with a U in our tests, it missed measured formation enthalpies by 0.03 eV per atom and volumes by 1% on average. Its competing phases and elements may have used any of our builds. Put on one zero, their energies agreed within 0.13 meV per atom in nine of ten, but about one magnetic run in fifty ended in another state."}, "notes": ["A learned potential took the relaxation's first steps, and DFT finished it. No distortion of lower symmetry was looked for, except any that an order of spins or orbitals brings, so the crystal may be unstable against one.", "The hull is built from a list of measured and predicted phases of these elements, in the same method. Most of those were relaxed by a learned potential and then loosely by DFT, which in a few left the potential's cell as it was.", "The energies of the metals with a U, and of O₂, F₂ and Cl₂, each have a shift that is fitted to measured formation enthalpies.", "A label such as Li1 counts that element's sites, in the structure's order.", "The formation energy is relative to bcc Li, hcp Mg, V's fitted energy and O₂'s fitted energy.", "Our list of phases has no other structure of this formula, so none was compared.", "Its gap is called direct or indirect in the zone of the magnetic cell, which is twice as large as the crystal's primitive cell and folds its bands.", "In our tests on six oxides and oxyhalides of Ti or V with one d electron, the gap in r²SCAN with a U was 0.1 to 0.7 eV too narrow in three, but about 0.8 too wide in the three whose measured gaps are only 0.1 to 0.2 eV.", "r²SCAN+U can choose the wrong magnetic order, or give one to a crystal that really has none.", "A U can give moments to a compound with one d electron that really has none, as it does the metal SrVO₃, and VO₂, whose ions really pair."], "caution": "Some of these results are doubtful; see the notes after them.", "structure": {"cell": {"a": 5.032, "b": 2.938, "c": 5.027, "beta": 108.44}, "sites": [["Li", "1a", 0, 0, 0], ["Li", "1e", 0.5, 0.5, 0], ["Mg", "1f", 0, 0.5, 0.5], ["V", "1g", 0.5, 0, 0.5], ["O", "2m", 0.2643, 0, 0.7194], ["O", "2n", 0.2662, 0.5, 0.2676]], "relaxed_in": "r²SCAN+U (U = 1 eV on V)", "before_relaxation": {"source": "a calculated one from the Alexandria database", "space_group": "P2/m", "cell": {"a": 5.097, "b": 3, "c": 5.101, "beta": 108.45}, "sites": [["Li", "1a", 0, 0, 0], ["Li", "1e", 0.5, 0.5, 0], ["Mg", "1f", 0, 0.5, 0.5], ["V", "1g", 0.5, 0, 0.5], ["O", "2m", 0.262, 0, 0.7198], ["O", "2n", 0.2682, 0.5, 0.2699]]}}, "values": {"formation_energy_eV_per_atom": -2.589, "energy_above_hull_meV_per_atom": 43, "band_gap_eV": 1.44, "gap_is_direct": false, "least_direct_gap_eV": 1.5, "density_g_per_cm3": 3.61, "volume_Å3_per_atom": 8.81, "magnetic_order": "antiferromagnetic", "kind_of_order_is_decided_in_this_method": true, "net_moment_μB_per_formula_unit": 0.0, "dimensions_of_bonding": 3, "is_polar": false, "nearest_neighbours_Å": {"V–O": 1.86, "Mg–O": 2.04, "Li–O": 2.05}, "neighbours": {"Li1": "6 O (4 at 2.15 and 2 at 2.22 Å) [LiO₆ octahedron, angles 86 to 94°]", "Li2": "6 O (2 at 2.05 and 4 at 2.12 Å) [LiO₆ octahedron, angles 83 to 97°]", "Mg": "6 O (2 at 2.04 and 4 at 2.05 Å) [MgO₆ octahedron, angles 83 to 97°]", "V": "6 O (2 at 1.86 and 4 at 2.01 Å) [VO₆ octahedron, angles 86 to 94°]", "O1": "1 V at 1.86 Å, 2 Mg at 2.05 Å and 3 Li (2 at 2.12 and 1 at 2.22 Å)", "O2": "2 V at 2.01 Å, 1 Mg at 2.04 Å and 3 Li (1 at 2.05 and 2 at 2.15 Å)"}, "shortest_distances_of_other_pairs_Å": {"Li–Mg": 2.91, "Li–V": 2.91, "Li–Li": 2.91, "Mg–V": 2.91, "Mg–Mg": 2.94, "V–V": 2.94}, "lowest_mixture_of_other_formulas": [{"formula": "Li3VO4", "space_group": "Pmn2_1", "share_of_atoms": 0.5, "formation_energy_eV_per_atom": -2.5, "structure_is_from": "the Materials Project"}, {"formula": "MgO", "space_group": "Fm-3m", "share_of_atoms": 0.25, "formation_energy_eV_per_atom": -3.047, "structure_is_from": "the Materials Project"}, {"formula": "LiVO2", "space_group": "R-3m", "share_of_atoms": 0.25, "formation_energy_eV_per_atom": -2.481, "structure_is_from": "the Materials Project"}], "energy_above_that_mixture_meV_per_atom": 43}, "notes_on_the_results": {"notes": ["Through its 6 O, Li1 shares edges with 6 Li, 4 Mg and 2 V, and corners with 6 V. Through its 6 O, Li2 shares edges with 6 Li, 2 Mg and 4 V, and corners with 6 Mg. Through its 6 O, Mg shares edges with 6 Li, 2 Mg and 4 V, and corners with 6 Li. Through its 6 O, V shares edges with 6 Li, 4 Mg and 2 V, and corners with 6 Li.", "Occupations of the d shells' natural orbitals, out of 1 for each spin, with U = 1 eV on V: V, majority 0.98, 0.37, 0.30, 0.23, 0.22 and minority 0.34, 0.28, 0.19, 0.18, 0.12.", "The electrons with a U may settle in several states, and this is the lowest that a search found in this cell."]}, "run_times": {"relaxation_and_ground_state": ["The learned potential PET-OMat, first guess at the structure, which DFT may not use (8 atoms): 10 s on 4 vCPUs (AMD EPYC).", "r²SCAN+U single point, 18 runs: from 4 s (8 atoms, 120 k-points, light settings) to 13 s (16 atoms, 48 k-points, spin-polarised, light settings) on 4 vCPUs, summing to 2.6 min.", "r²SCAN+U single point, 5 runs (spin-polarised): from 9 s (32 atoms, 32 k-points, light settings) to 12 s (32 atoms, 36 k-points, light settings) on 16 vCPUs (Intel Xeon), summing to 53 s.", "r²SCAN+U search for the lowest filling of the orbitals, 2 runs (spin-polarised, light settings): 6 s (16 atoms, 3×3×3 k-mesh) and 11 s (8 atoms, 45 k-points) on 4 vCPUs.", "r²SCAN+U relaxation (8 atoms, 120 k-points, spin-polarised, 7 steps): 16 s on 4 vCPUs (AMD EPYC).", "r²SCAN+U relaxation, 2 runs (spin-polarised, 7 steps): 11 s (16 atoms, 64 k-points) and 20 s (32 atoms, 36 k-points) on 16 vCPUs (Intel Xeon).", "r²SCAN+U single point with band energies, 2 runs (16 atoms, 270 k-points, spin-polarised): 14 s (bands at 30 k-points) and 16 s (bands at 114 k-points) on 16 vCPUs (Intel Xeon).", "Together these used 44 vCPU-minutes."]}}